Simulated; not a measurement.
{"formula": "Ca3Ag11", "space_group": "Immm", "property": "plasma frequency and Fermi velocity", "method": {"name": "r²SCAN", "program": "The DFT code and BoltzTraP2 26.3.1", "known_error": "In our tests on 28 metals, its plasma frequencies missed the measured ones by 13% in the median and were mostly too high, most of all in the magnets Fe and FeSn, at 1.7 and 2.6 times the measured."}, "notes": ["BoltzTraP2 interpolated the bands from 2349 irreducible k-points. The sums over the Fermi surface are at 300 K, without spin–orbit coupling. The plasma frequency is Drude's, unscreened. All electrons are taken to have one mean free path λ, which isn't calculated. Correlations that make electrons heavier are left out."], "structure": {"cell": {"a": 4.614, "b": 9.81, "c": 13.199}, "sites": [["Ca", "2a", 0, 0, 0], ["Ca", "4i", 0, 0, 0.3022], ["Ag", "2d", 0.5, 0, 0.5], ["Ag", "4h", 0, 0.188, 0.5], ["Ag", "8l", 0, 0.2763, 0.1243], ["Ag", "8l", 0, 0.3611, 0.3282]], "relaxed_in": "r²SCAN", "starting_structure": "a calculated one from the Open Quantum Materials Database"}, "values": {"plasma_frequency_eV": 4.98, "rms_fermi_velocity_1e5_m_per_s": 7.83, "resistivity_times_mean_free_path_1e-16_ohm_m2": 16.5, "lowest_plasma_frequency_eV": 4.85, "highest_plasma_frequency_eV": 5.19, "resistivity_times_mean_free_path_along_best_axis_1e-16_ohm_m2": 15.0, "resistivity_times_mean_free_path_along_worst_axis_1e-16_ohm_m2": 18.0}, "ground_state": {"method": "r²SCAN", "program": "dft", "energy_above_hull_meV_per_atom": 40, "magnetic_order": "none"}, "notes_on_the_results": {"notes": ["The plasma frequency is 5.19 eV along a, 4.90 along b and 4.85 along c, with a root mean square of 4.98. On their own k-mesh, these sums have 0.33 states per eV and atom at the Fermi level.", "The resistivity times λ is 15.0 × 10⁻¹⁶ Ω m² along a, 16.7 along b and 18.0 along c, with a harmonic mean of 16.5."]}, "run_times": {"this_property": ["r²SCAN single point with band energies, 13 runs (14 atoms, 144 k-points): from 14 s (bands at 120 k-points) to 85 s (bands at 587 k-points) on 16 vCPUs, summing to 11 min.", "BoltzTraP2, band interpolation and Boltzmann transport, 5 runs (14 atoms): from 6 s (8 bands, 54 irreducible k-points) to 36 s (8 bands, 2,349 irreducible k-points) on 4 vCPUs (AMD EPYC), summing to 68 s.", "Together these used 2.9 vCPU-hours."]}}